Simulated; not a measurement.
{"formula": "C9H11N3O3S2", "space_group": "P-1", "property": "electric field gradients and quadrupole couplings", "method": {"name": "r²SCAN+rVV10", "program": "dft", "known_error": "In our tests on 74 crystals, 83 quadrupole couplings of various elements lay typically 10% from the measured ones, and within 25% four times in five, though small ones can be far off."}, "notes": ["The gradients are for atoms at rest. Vzz is the tensor's principal value of largest size. A coupling is the size of eQVzz/h, for the isotope's tabulated quadrupole moment Q (Stone, IAEA, INDC(NDS)-0833, 2021). A site's number counts its element's sites in the structure's order.", "Our tests had no ²H, and no ¹⁴N in a molecule. Where water or a CH₃, NH₃ or NH₄ group turns, a measured coupling is an average, and can be far smaller.", "The remaining notes are on the crystal's structure and ground state.", "In a crystal of molecules, the gap in r²SCAN+rVV10 was typically 35 to 45% narrower than by G₀W₀ in our tests."], "caution": "Some of these results are doubtful; see the notes after them.", "structure": {"cell": {"a": 8.317, "b": 8.3, "c": 8.957, "alpha": 87.09, "beta": 74.63, "gamma": 64.71}, "sites": [["C", "2i", 0.0063, 0.2663, 0.464], ["C", "2i", 0.0167, 0.6905, 0.2863], ["C", "2i", 0.1014, 0.666, 0.1267], ["C", "2i", 0.1607, 0.2775, 0.4845], ["C", "2i", 0.2717, 0.6668, 0.0752], ["C", "2i", 0.2757, 0.7181, 0.3369], ["C", "2i", 0.3589, 0.6926, 0.1812], ["C", "2i", 0.3685, 1.0077, 0.8575], ["C", "2i", 0.4622, 0.0371, 0.2783], ["H", "2i", 0.0306, 0.6484, 0.048], ["H", "2i", 0.2453, 0.4696, 0.6834], ["H", "2i", 0.264, 0.9792, 0.8274], ["H", "2i", 0.3063, 0.1498, 0.8929], ["H", "2i", 0.3387, 0.6486, 0.952], ["H", "2i", 0.3546, 0.6124, 0.6513], ["H", "2i", 0.3339, 0.7424, 0.4233], ["H", "2i", 0.3536, 0.0173, 0.2469], ["H", "2i", 0.4043, 0.9344, 0.9574], ["H", "2i", 0.4934, 0.693, 0.1403], ["H", "2i", 0.493, 0.9628, 0.3793], ["O", "2i", 0.0762, 0.9164, 0.7044], ["O", "2i", 0.0979, 0.2599, 0.1749], ["O", "2i", 0.4754, 0.2974, 0.433], ["N", "2i", 0.1076, 0.7145, 0.3876], ["N", "2i", 0.147, 0.3046, 0.6351], ["N", "2i", 0.2409, 0.5915, 0.7073], ["S", "2i", 0.048, 0.757, 0.7059], ["S", "2i", 0.3593, 0.2729, 0.3405]], "relaxed_in": "r²SCAN+rVV10", "starting_structure": "a measured one from the Crystallography Open Database"}, "values": {"sites": {"C1": {"Vzz_1e21_V_per_m2": 2.58, "asymmetry": 0.54}, "C2": {"Vzz_1e21_V_per_m2": -2.51, "asymmetry": 0.43}, "C3": {"Vzz_1e21_V_per_m2": 2.71, "asymmetry": 0.45}, "C4": {"Vzz_1e21_V_per_m2": 1.13, "asymmetry": 0.68}, "C5": {"Vzz_1e21_V_per_m2": 3.17, "asymmetry": 0.16}, "C6": {"Vzz_1e21_V_per_m2": -3.15, "asymmetry": 0.03}, "C7": {"Vzz_1e21_V_per_m2": 2.46, "asymmetry": 0.03}, "C8": {"Vzz_1e21_V_per_m2": 1.17, "asymmetry": 0.43}, "C9": {"Vzz_1e21_V_per_m2": 2.62, "asymmetry": 0.19}, "H1": {"Vzz_1e21_V_per_m2": 2.83, "asymmetry": 0.06, "isotope": "2H", "quadrupole_coupling_size_MHz": 0.195, "highest_NQR_line_MHz": 0.15}, "H2": {"Vzz_1e21_V_per_m2": 2.94, "asymmetry": 0.16, "isotope": "2H", "quadrupole_coupling_size_MHz": 0.203, "highest_NQR_line_MHz": 0.161}, "H3": {"Vzz_1e21_V_per_m2": 2.7, "asymmetry": 0.02, "isotope": "2H", "quadrupole_coupling_size_MHz": 0.187, "highest_NQR_line_MHz": 0.141}, "H4": {"Vzz_1e21_V_per_m2": 2.83, "asymmetry": 0.03, "isotope": "2H", "quadrupole_coupling_size_MHz": 0.196, "highest_NQR_line_MHz": 0.148}, "H5": {"Vzz_1e21_V_per_m2": 2.87, "asymmetry": 0.05, "isotope": "2H", "quadrupole_coupling_size_MHz": 0.198, "highest_NQR_line_MHz": 0.151}, "H6": {"Vzz_1e21_V_per_m2": 2.95, "asymmetry": 0.16, "isotope": "2H", "quadrupole_coupling_size_MHz": 0.204, "highest_NQR_line_MHz": 0.161}, "H7": {"Vzz_1e21_V_per_m2": 2.71, "asymmetry": 0.12, "isotope": "2H", "quadrupole_coupling_size_MHz": 0.187, "highest_NQR_line_MHz": 0.146}, "H8": {"Vzz_1e21_V_per_m2": 2.72, "asymmetry": 0.05, "isotope": "2H", "quadrupole_coupling_size_MHz": 0.188, "highest_NQR_line_MHz": 0.143}, "H9": {"Vzz_1e21_V_per_m2": 2.84, "asymmetry": 0.02, "isotope": "2H", "quadrupole_coupling_size_MHz": 0.196, "highest_NQR_line_MHz": 0.148}, "H10": {"Vzz_1e21_V_per_m2": 2.89, "asymmetry": 0.07, "isotope": "2H", "quadrupole_coupling_size_MHz": 0.2, "highest_NQR_line_MHz": 0.153}, "H11": {"Vzz_1e21_V_per_m2": 2.68, "asymmetry": 0.03, "isotope": "2H", "quadrupole_coupling_size_MHz": 0.185, "highest_NQR_line_MHz": 0.14}, "O1": {"Vzz_1e21_V_per_m2": 11.6, "asymmetry": 0.19, "isotope": "17O", "quadrupole_coupling_size_MHz": 7.18, "highest_NQR_line_MHz": 2.14}, "O2": {"Vzz_1e21_V_per_m2": 11.5, "asymmetry": 0.12, "isotope": "17O", "quadrupole_coupling_size_MHz": 7.12, "highest_NQR_line_MHz": 2.13}, "O3": {"Vzz_1e21_V_per_m2": 16.5, "asymmetry": 0.27, "isotope": "17O", "quadrupole_coupling_size_MHz": 10.2, "highest_NQR_line_MHz": 3.02}, "N1": {"Vzz_1e21_V_per_m2": -3.44, "asymmetry": 0.32, "Vzz_axis": "at 90° to its shortest bond (to C)", "isotope": "14N", "quadrupole_coupling_size_MHz": 1.7, "highest_NQR_line_MHz": 1.41}, "N2": {"Vzz_1e21_V_per_m2": -6.74, "asymmetry": 0.48, "Vzz_axis": "at 53° to its shortest bond (to C)", "isotope": "14N", "quadrupole_coupling_size_MHz": 3.33, "highest_NQR_line_MHz": 2.9}, "N3": {"Vzz_1e21_V_per_m2": -8.2, "asymmetry": 0.54, "Vzz_axis": "at 72° to the line to its nearest atom, an H", "isotope": "14N", "quadrupole_coupling_size_MHz": 4.05, "highest_NQR_line_MHz": 3.59}, "S1": {"Vzz_1e21_V_per_m2": -2.92, "asymmetry": 0.81, "isotope": "33S", "quadrupole_coupling_size_MHz": 4.89, "highest_NQR_line_MHz": 2.7}, "S2": {"Vzz_1e21_V_per_m2": -19.4, "asymmetry": 0.38, "isotope": "33S", "quadrupole_coupling_size_MHz": 32.6, "highest_NQR_line_MHz": 16.7}}}, "ground_state": {"method": "r²SCAN+rVV10", "program": "dft", "energy_above_hull_meV_per_atom": 263, "magnetic_order": "none"}, "notes_on_the_results": {"notes": ["By Löwdin's projections, N1's p orbital along the axis of Vzz holds 1.40 electrons, and the two across it 1.20 each on average; N2's p orbital along the axis of Vzz holds 1.54 electrons, and the two across it 1.20 each on average; N3's p orbital along the axis of Vzz holds 1.76 electrons, and the two across it 1.31 each on average. These counts move charge from anions to cations, so they compare only between sites with like neighbours, and to about 0.03 electron. In our tests such counts followed large changes of a gradient, but not always those of about 10%.", "Where the asymmetry is near 1, Vzz's sign and axis say little.", "The remaining notes are on the crystal's structure and ground state.", "Its volume ends 6% smaller than in the measured structure from which it began. The calculation leaves out thermal and zero-point expansion."]}, "run_times": {"this_property": ["r²SCAN+rVV10 single point with electric field gradients (56 atoms, 100 k-points): 25 s on 16 vCPUs (AMD EPYC).", "r²SCAN+rVV10 single point (56 atoms, 100 k-points): 28 s on 16 vCPUs (AMD EPYC).", "Together these used 14 vCPU-minutes."]}}